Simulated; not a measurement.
{"material": "amorphous Hf₀.₈Er₀.₂O₁.₉ on InP", "family": "amorphous insulators on silicon, germanium and other cubic channels", "design": {"channel": "InP", "host": "Hf", "guest": "Er", "share": 0.2, "nitrogen": 0}, "what": "one periodic stack of amorphous Hf₀.₈Er₀.₂O₁.₉ and InP(001), with two interfaces", "formula": "Er10Hf40In48O107P40", "method": "A stack is periodic, with two abrupt interfaces on InP(001), and has no native oxide, interlayer, hydrogen or fixed charge. Both of the channel's faces end in In. The insulator has just enough extra anions to take the electrons of the faces' cut bonds. The insulator was melted and quenched between the faces by the learned potential PET-MAD, with every mass set to 25 u, under restraints that keep the channel whole, its back bonds free of anions, the anions apart and the film unpolarised. Then r²SCAN relaxed it for up to about eight steps at one k-point, with the channel's inner planes held, and lined up the two sides by the potentials at their atoms. The insulator's edges are medians over 6 cells of the glass alone, which PET-MAD quenched and r²SCAN relaxed. They are from PBE0 with 1/ε∞ of exact exchange, in one snapshot of PET-MAD's zero-point and 300 K vibrations. The channel's edges are HSE06's at r²SCAN's lattice, with the valence edge raised as spin–orbit coupling raises r²SCAN's. The code is our DFT code, but for the channel's lattice and spin–orbit shift and the glass's ε∞, which are VASP's.", "check_against_measurements": {"summary": "This method failed its check, against internal photoemission from one group on 12 channels and photoemission from seven groups on silicon. Between channels, a change in the insulator's conduction edge over the channel's valence edge was 0.68 eV off (root mean square), where 0.5 was allowed and predicting no change gives 0.70. A change of insulator was 0.69 eV off for electrons, against 0.64, and 0.87 for holes, against 0.92. Without silica, both were about twice as far off as predicting no change. Against internal photoemission, the conduction edges of insulators other than silica lay 0.5 eV too low on silicon, on average, and 0.5 eV too high on germanium. Barriers for holes were 0.7 eV too high on average, and Al₂O₃'s and HfO₂'s on silicon 0.9 to 2.3 eV too high. Nine of the alloy channels weren't compared, SiGe among them. The channel's gap, which the barrier for electrons subtracts, is unchecked, as are the density, the permittivity and the bonds.", "properties": {}}, "known_limit": "Where our DFT code holds a lanthanide's 4f shell in the core, it uses pslibrary's PAW files with an added f projector. That projector was set by agreement with VASP, so a repeat in VASP isn't wholly independent.", "caveats": ["The potential feels no long-range field, and it sets where the ions near the interface end up, and so the interface's dipole. Melting eight pairs again in r²SCAN moved their mean barriers by up to 0.7 eV, and the standard errors leave that out.", "A stack has a gap if r²SCAN gives it over 0.3 eV at its one k-point. The others are averaged in, and the mean is unsound if they are the majority.", "The learned potential treated Er as Y. DFT has Er with its 4f shell in the core, so the edges leave out any 4f levels.", "By our own rule, a cell is partly crystallised if its cations' strongest Bragg peak is over half a perfect crystal's. Glassy ones have 0.15 to 0.4 of it, and some lie between.", "The hybrid's gaps of these glasses can miss those of real films by about 2 eV either way. Silica's is 9.9 eV against a measured 8.9 (Afanas'ev and Stesmans, 2000)."], "this_stack": {"electron_barrier_ev": 2.547, "hole_barrier_ev": 2.36, "r2scan_gap_at_one_k_point_ev": 1.744}, "mean_of_all_stacks": {"electron_barrier_ev": 2.725, "hole_barrier_ev": 2.181, "percent_with_a_gap": 100.0}, "partly_crystallised": false, "strongest_bragg_peak_of_the_cations": 0.297, "mean_atom_of_the_channel_faces": {"bonds_to_insulator_anions": 2.188, "bonds_to_insulator_cations": 0.062, "bonds_along_the_face": 0.0, "share_with_under_four_bonds": 0.0}, "largest_force_left_ev_angstrom": 0.528, "quench_ps": 13.8, "structure_from_learned_potential": {"lattice_angstrom": [[11.81, 0.0, 0.0], [0.0, 11.81, 0.0], [0.0, 0.0, 31.871]], "sites_fractional": [["In", 0.9647, 0.081, 0.4879], ["In", 0.235, 0.2154, 0.4622], ["In", 0.0027, 0.5123, 0.4612], ["In", 0.2286, 0.7586, 0.4444], ["In", 0.5147, 0.0261, 0.4673], ["In", 0.7404, 0.2397, 0.4546], ["In", 0.5028, 0.5511, 0.4799], ["In", 0.7664, 0.7554, 0.4654], ["P", 0.1191, 0.3649, 0.42], ["P", 0.3797, 0.1215, 0.415], ["P", 0.0987, 0.8991, 0.416], ["P", 0.3808, 0.6266, 0.4169], ["P", 0.6138, 0.3879, 0.4224], ["P", 0.8779, 0.1163, 0.4147], ["P", 0.6269, 0.8787, 0.4235], ["P", 0.8777, 0.6302, 0.414], ["In", 0.9984, 0.2487, 0.37], ["In", 0.2461, 0.9959, 0.3703], ["In", 0.0044, 0.7558, 0.3689], ["In", 0.2491, 0.4953, 0.3727], ["In", 0.5034, 0.2571, 0.3715], ["In", 0.7473, 0.9943, 0.3707], ["In", 0.5039, 0.7528, 0.3714], ["In", 0.7461, 0.4974, 0.372], ["P", 0.125, 0.125, 0.3242], ["P", 0.375, 0.375, 0.3242], ["P", 0.125, 0.625, 0.3242], ["P", 0.375, 0.875, 0.3242], ["P", 0.625, 0.125, 0.3242], ["P", 0.875, 0.375, 0.3242], ["P", 0.625, 0.625, 0.3242], ["P", 0.875, 0.875, 0.3242], ["In", 0.0, 0.0, 0.2779], ["In", 0.25, 0.25, 0.2779], ["In", 0.0, 0.5, 0.2779], ["In", 0.25, 0.75, 0.2779], ["In", 0.5, 0.0, 0.2779], ["In", 0.75, 0.25, 0.2779], ["In", 0.5, 0.5, 0.2779], ["In", 0.75, 0.75, 0.2779], ["P", 0.125, 0.375, 0.2316], ["P", 0.375, 0.125, 0.2316], ["P", 0.125, 0.875, 0.2316], ["P", 0.375, 0.625, 0.2316], ["P", 0.625, 0.375, 0.2316], ["P", 0.875, 0.125, 0.2316], ["P", 0.625, 0.875, 0.2316], ["P", 0.875, 0.625, 0.2316], ["In", 0.0, 0.25, 0.1853], ["In", 0.25, 0.0, 0.1853], ["In", 0.0, 0.75, 0.1853], ["In", 0.25, 0.5, 0.1853], ["In", 0.5, 0.25, 0.1853], ["In", 0.75, 0.0, 0.1853], ["In", 0.5, 0.75, 0.1853], ["In", 0.75, 0.5, 0.1853], ["P", 0.125, 0.125, 0.139], ["P", 0.375, 0.375, 0.139], ["P", 0.125, 0.625, 0.139], ["P", 0.375, 0.875, 0.139], ["P", 0.625, 0.125, 0.139], ["P", 0.875, 0.375, 0.139], ["P", 0.625, 0.625, 0.139], ["P", 0.875, 0.875, 0.139], ["In", 0.0041, 0.9962, 0.092], ["In", 0.2473, 0.2515, 0.094], ["In", 0.0022, 0.4951, 0.091], ["In", 0.2482, 0.7524, 0.0932], ["In", 0.5047, 0.9997, 0.0946], ["In", 0.751, 0.2503, 0.091], ["In", 0.5041, 0.4985, 0.0923], ["In", 0.7531, 0.7493, 0.0898], ["P", 0.1173, 0.358, 0.0451], ["P", 0.3853, 0.1335, 0.0517], ["P", 0.1351, 0.8784, 0.0414], ["P", 0.3772, 0.6285, 0.0486], ["P", 0.6275, 0.3775, 0.0412], ["P", 0.8823, 0.1244, 0.0456], ["P", 0.6347, 0.8902, 0.0476], ["P", 0.8832, 0.6214, 0.0414], ["In", 0.0229, 0.2017, 0.9911], ["In", 0.2847, 0.0031, 0.0018], ["In", 0.0355, 0.7245, 0.9974], ["In", 0.2533, 0.4886, 0.01], ["In", 0.4843, 0.2633, 0.9981], ["In", 0.7678, 0.0025, 0.9952], ["In", 0.4951, 0.7685, 0.0074], ["In", 0.7504, 0.504, 0.9924], ["O", 0.9097, 0.0769, 0.9495], ["O", 0.6569, 0.6364, 0.4908], ["O", 0.9416, 0.545, 0.7805], ["Er", 0.897, 0.6262, 0.8458], ["Hf", 0.4321, 0.7101, 0.8791], ["O", 0.9913, 0.2354, 0.6399], ["O", 0.5934, 0.4614, 0.5267], ["Hf", 0.7121, 0.7325, 0.9342], ["Hf", 0.7533, 0.7983, 0.7384], ["O", 0.2985, 0.3145, 0.508], ["O", 0.6127, 0.8591, 0.7702], ["Hf", 0.769, 0.4482, 0.6341], ["Hf", 0.6756, 0.7933, 0.8364], ["O", 0.72, 0.0489, 0.6208], ["Hf", 0.9525, 0.0592, 0.7246], ["O", 0.0338, 0.7595, 0.8225], ["O", 0.825, 0.1643, 0.7101], ["O", 0.6334, 0.6729, 0.9853], ["O", 0.5084, 0.7181, 0.8187], ["O", 0.9459, 0.0234, 0.6605], ["O", 0.8587, 0.9882, 0.5297], ["O", 0.9237, 0.2131, 0.8742], ["Hf", 0.722, 0.0814, 0.5522], ["Hf", 0.3403, 0.0075, 0.8423], ["Er", 0.6617, 0.2684, 0.7231], ["O", 0.1994, 0.0672, 0.8119], ["O", 0.3698, 0.3896, 0.9729], ["Hf", 0.1795, 0.6938, 0.8061], ["Hf", 0.6324, 0.9027, 0.6222], ["Er", 0.9454, 0.8355, 0.5668], ["O", 0.8479, 0.715, 0.5228], ["O", 0.556, 0.5876, 0.908], ["O", 0.9836, 0.3148, 0.9431], ["O", 0.7077, 0.6159, 0.8478], ["O", 0.2806, 0.814, 0.7806], ["Er", 0.5375, 0.6215, 0.6666], ["O", 0.3989, 0.3588, 0.5879], ["O", 0.3009, 0.4252, 0.709], ["O", 0.8537, 0.433, 0.8653], ["O", 0.7179, 0.5733, 0.6753], ["O", 0.4546, 0.2561, 0.6796], ["O", 0.1497, 0.5987, 0.9767], ["O", 0.7683, 0.3913, 0.7573], ["O", 0.1565, 0.2689, 0.8743], ["O", 0.4211, 0.9085, 0.9733], ["Hf", 0.7559, 0.5621, 0.536], ["O", 0.7296, 0.2939, 0.6556], ["O", 0.8724, 0.7033, 0.7091], ["Hf", 0.4448, 0.0861, 0.6938], ["O", 0.5827, 0.4529, 0.628], ["Er", 0.8087, 0.2916, 0.8185], ["O", 0.7031, 0.2189, 0.8751], ["O", 0.4177, 0.9072, 0.7099], ["O", 0.8965, 0.4611, 0.6799], ["Hf", 0.8273, 0.5372, 0.7329], ["Hf", 0.2834, 0.4009, 0.8431], ["O", 0.9475, 0.1161, 0.7888], ["Hf", 0.4419, 0.0699, 0.5749], ["Hf", 0.6938, 0.4742, 0.8934], ["O", 0.7603, 0.6043, 0.5977], ["Hf", 0.2347, 0.3169, 0.5634], ["O", 0.5699, 0.1915, 0.5692], ["O", 0.5023, 0.7824, 0.6326], ["O", 0.1715, 0.6006, 0.7504], ["Hf", 0.2272, 0.6396, 0.5289], ["Hf", 0.3643, 0.3797, 0.6503], ["O", 0.643, 0.4036, 0.8355], ["O", 0.2344, 0.4641, 0.9053], ["O", 0.2522, 0.754, 0.6678], ["O", 0.1657, 0.5261, 0.826], ["O", 0.0554, 0.9261, 0.7571], ["O", 0.5843, 0.0865, 0.7279], ["Hf", 0.3756, 0.3175, 0.7496], ["O", 0.9653, 0.7136, 0.6242], ["O", 0.6893, 0.8133, 0.6783], ["O", 0.0623, 0.7733, 0.934], ["O", 0.0918, 0.9671, 0.5768], ["Er", 0.5145, 0.0028, 0.9222], ["O", 0.3781, 0.3083, 0.8867], ["O", 0.1849, 0.501, 0.5661], ["Er", 0.5702, 0.528, 0.794], ["O", 0.5916, 0.8088, 0.8974], ["O", 0.3531, 0.6389, 0.9306], ["Hf", 0.4444, 0.8071, 0.7612], ["Hf", 0.8118, 0.7101, 0.6471], ["O", 0.8212, 0.7768, 0.8002], ["O", 0.3329, 0.9235, 0.5866], ["O", 0.3982, 0.8814, 0.8765], ["Hf", 0.2238, 0.9699, 0.5379], ["Er", 0.9414, 0.9054, 0.915], ["Hf", 0.3551, 0.8704, 0.6465], ["O", 0.997, 0.9886, 0.8555], ["O", 0.1838, 0.1419, 0.9728], ["O", 0.013, 0.3304, 0.8175], ["O", 0.8735, 0.2385, 0.4999], ["Er", 0.2238, 0.0008, 0.7433], ["O", 0.0276, 0.5532, 0.8919], ["O", 0.5932, 0.9634, 0.5627], ["O", 0.8348, 0.1915, 0.58], ["Hf", 0.915, 0.3265, 0.5525], ["O", 0.8381, 0.9413, 0.7499], ["Hf", 0.1716, 0.6282, 0.9142], ["Hf", 0.5669, 0.3637, 0.575], ["Hf", 0.8045, 0.2081, 0.9239], ["Hf", 0.5929, 0.0397, 0.7935], ["O", 0.1076, 0.1085, 0.7092], ["Hf", 0.054, 0.1482, 0.8353], ["O", 0.7892, 0.583, 0.9319], ["O", 0.2082, 0.3206, 0.6352], ["O", 0.386, 0.6119, 0.5216], ["O", 0.1324, 0.5394, 0.6591], ["O", 0.6555, 0.1161, 0.493], ["O", 0.1444, 0.6132, 0.4762], ["Hf", 0.4189, 0.4747, 0.9182], ["O", 0.5592, 0.3722, 0.9099], ["O", 0.4911, 0.0158, 0.6363], ["O", 0.428, 0.6631, 0.7254], ["O", 0.6773, 0.0883, 0.9476], ["O", 0.7567, 0.3632, 0.9457], ["O", 0.489, 0.0987, 0.8532], ["O", 0.254, 0.7097, 0.8634], ["O", 0.8949, 0.4748, 0.5138], ["Hf", 0.0659, 0.5848, 0.6043], ["O", 0.347, 0.15, 0.7408], ["O", 0.4326, 0.9738, 0.7895], ["O", 0.4285, 0.3286, 0.8112], ["O", 0.9571, 0.4518, 0.6034], ["O", 0.2364, 0.8193, 0.5088], ["O", 0.6882, 0.9631, 0.836], ["O", 0.1003, 0.7104, 0.5639], ["O", 0.3768, 0.5491, 0.6501], ["O", 0.2817, 0.1434, 0.5783], ["O", 0.7793, 0.8322, 0.6034], ["Hf", 0.0844, 0.4413, 0.7756], ["Hf", 0.8358, 0.1544, 0.6454], ["O", 0.527, 0.4017, 0.7425], ["Hf", 0.0126, 0.3791, 0.8873], ["O", 0.2322, 0.3485, 0.785], ["O", 0.6434, 0.2016, 0.7954], ["O", 0.4041, 0.5264, 0.8526], ["O", 0.276, 0.0696, 0.8954], ["O", 0.3945, 0.0291, 0.516], ["Hf", 0.2743, 0.2099, 0.9239], ["Er", 0.1209, 0.0913, 0.6373], ["O", 0.0602, 0.3573, 0.7238], ["O", 0.7511, 0.3965, 0.572], ["O", 0.8092, 0.851, 0.9627], ["O", 0.142, 0.0815, 0.4951], ["Hf", 0.5418, 0.2709, 0.8562], ["O", 0.2787, 0.0189, 0.668], ["O", 0.6901, 0.6313, 0.7552], ["Hf", 0.9466, 0.9037, 0.8023], ["Hf", 0.2645, 0.6047, 0.6969], ["Hf", 0.0498, 0.3781, 0.6647], ["O", 0.4283, 0.157, 0.9494], ["O", 0.0733, 0.2799, 0.5522], ["O", 0.8213, 0.7892, 0.8815]]}, "structure_after_r2scan": {"lattice_angstrom": [[11.81, 0.0, 0.0], [0.0, 11.81, 0.0], [0.0, 0.0, 31.871]], "sites_fractional": [["In", 0.9535, 0.0808, 0.489], ["In", 0.2268, 0.2131, 0.4629], ["In", 0.9948, 0.5105, 0.462], ["In", 0.2238, 0.7586, 0.4459], ["In", 0.505, 0.0248, 0.468], ["In", 0.7329, 0.2364, 0.4542], ["In", 0.4908, 0.5557, 0.481], ["In", 0.7599, 0.7531, 0.4657], ["P", 0.1137, 0.3646, 0.4205], ["P", 0.374, 0.1227, 0.4153], ["P", 0.0954, 0.8988, 0.4162], ["P", 0.375, 0.6273, 0.417], ["P", 0.6093, 0.3879, 0.4232], ["P", 0.8727, 0.115, 0.4148], ["P", 0.6214, 0.8783, 0.424], ["P", 0.8736, 0.6307, 0.4143], ["In", 0.9959, 0.2465, 0.3703], ["In", 0.2442, 0.9941, 0.3706], ["In", 0.0032, 0.7542, 0.3693], ["In", 0.2458, 0.4935, 0.3732], ["In", 0.5019, 0.2559, 0.372], ["In", 0.7438, 0.9915, 0.371], ["In", 0.5019, 0.7509, 0.3718], ["In", 0.744, 0.4951, 0.3725], ["P", 0.125, 0.125, 0.3242], ["P", 0.375, 0.375, 0.3242], ["P", 0.125, 0.625, 0.3242], ["P", 0.375, 0.875, 0.3242], ["P", 0.625, 0.125, 0.3242], ["P", 0.875, 0.375, 0.3242], ["P", 0.625, 0.625, 0.3242], ["P", 0.875, 0.875, 0.3242], ["In", 0.0, 0.0, 0.2779], ["In", 0.25, 0.25, 0.2779], ["In", 0.0, 0.5, 0.2779], ["In", 0.25, 0.75, 0.2779], ["In", 0.5, 0.0, 0.2779], ["In", 0.75, 0.25, 0.2779], ["In", 0.5, 0.5, 0.2779], ["In", 0.75, 0.75, 0.2779], ["P", 0.125, 0.375, 0.2316], ["P", 0.375, 0.125, 0.2316], ["P", 0.125, 0.875, 0.2316], ["P", 0.375, 0.625, 0.2316], ["P", 0.625, 0.375, 0.2316], ["P", 0.875, 0.125, 0.2316], ["P", 0.625, 0.875, 0.2316], ["P", 0.875, 0.625, 0.2316], ["In", 0.0, 0.25, 0.1853], ["In", 0.25, 0.0, 0.1853], ["In", 0.0, 0.75, 0.1853], ["In", 0.25, 0.5, 0.1853], ["In", 0.5, 0.25, 0.1853], ["In", 0.75, 0.0, 0.1853], ["In", 0.5, 0.75, 0.1853], ["In", 0.75, 0.5, 0.1853], ["P", 0.125, 0.125, 0.139], ["P", 0.375, 0.375, 0.139], ["P", 0.125, 0.625, 0.139], ["P", 0.375, 0.875, 0.139], ["P", 0.625, 0.125, 0.139], ["P", 0.875, 0.375, 0.139], ["P", 0.625, 0.625, 0.139], ["P", 0.875, 0.875, 0.139], ["In", 0.9992, 0.0001, 0.0908], ["In", 0.2451, 0.2536, 0.0949], ["In", 0.9965, 0.5021, 0.0919], ["In", 0.2432, 0.7555, 0.0936], ["In", 0.5006, 0.0044, 0.095], ["In", 0.75, 0.2481, 0.0896], ["In", 0.5025, 0.5006, 0.0915], ["In", 0.7496, 0.7487, 0.0893], ["P", 0.115, 0.3661, 0.0479], ["P", 0.3786, 0.1359, 0.052], ["P", 0.127, 0.8773, 0.0414], ["P", 0.3696, 0.6298, 0.0494], ["P", 0.6212, 0.3744, 0.0396], ["P", 0.8759, 0.1218, 0.0412], ["P", 0.6291, 0.8914, 0.0485], ["P", 0.8761, 0.6165, 0.0388], ["In", 0.0183, 0.2284, 0.9943], ["In", 0.2669, 0.013, 0.0029], ["In", 0.0275, 0.7244, 0.9958], ["In", 0.2457, 0.4946, 0.0087], ["In", 0.4694, 0.2674, 0.9972], ["In", 0.756, 0.9894, 0.9918], ["In", 0.4716, 0.7854, 0.0106], ["In", 0.7699, 0.4665, 0.9909], ["O", 0.8808, 0.0493, 0.9422], ["O", 0.6491, 0.6342, 0.49], ["O", 0.9243, 0.5448, 0.779], ["Er", 0.8833, 0.6224, 0.8418], ["Hf", 0.4166, 0.7184, 0.878], ["O", 0.9775, 0.2325, 0.6399], ["O", 0.5785, 0.4635, 0.5276], ["Hf", 0.6897, 0.725, 0.9332], ["Hf", 0.7349, 0.7949, 0.7372], ["O", 0.2861, 0.3146, 0.5087], ["O", 0.5958, 0.8566, 0.7698], ["Hf", 0.7519, 0.4454, 0.6347], ["Hf", 0.6606, 0.7925, 0.8348], ["O", 0.705, 0.0467, 0.6216], ["Hf", 0.9335, 0.059, 0.7259], ["O", 0.0159, 0.7564, 0.8221], ["O", 0.8055, 0.1624, 0.7104], ["O", 0.5914, 0.7002, 0.979], ["O", 0.4891, 0.7185, 0.8178], ["O", 0.9289, 0.0225, 0.6613], ["O", 0.8482, 0.9858, 0.5304], ["O", 0.9172, 0.2159, 0.8779], ["Hf", 0.7091, 0.0778, 0.5524], ["Hf", 0.325, 0.0162, 0.8436], ["Er", 0.6454, 0.2639, 0.7247], ["O", 0.1818, 0.0643, 0.8113], ["O", 0.3544, 0.3929, 0.9709], ["Hf", 0.1615, 0.6915, 0.8047], ["Hf", 0.6166, 0.9011, 0.6217], ["Er", 0.9314, 0.8323, 0.5675], ["O", 0.8371, 0.713, 0.5243], ["O", 0.5402, 0.594, 0.9024], ["O", 0.0574, 0.3211, 0.9408], ["O", 0.6922, 0.6115, 0.8426], ["O", 0.2598, 0.8109, 0.7775], ["Er", 0.5214, 0.6237, 0.6671], ["O", 0.3866, 0.3519, 0.5876], ["O", 0.289, 0.4252, 0.7075], ["O", 0.8349, 0.4335, 0.8648], ["O", 0.6997, 0.5705, 0.675], ["O", 0.4392, 0.2545, 0.6817], ["O", 0.1395, 0.5974, 0.9746], ["O", 0.7537, 0.3874, 0.757], ["O", 0.1473, 0.2723, 0.8667], ["O", 0.3994, 0.9174, 0.9744], ["Hf", 0.7438, 0.5599, 0.536], ["O", 0.7124, 0.2925, 0.6566], ["O", 0.8542, 0.7001, 0.7082], ["Hf", 0.4262, 0.0829, 0.694], ["O", 0.5627, 0.4486, 0.6287], ["Er", 0.7932, 0.2913, 0.8179], ["O", 0.6892, 0.2193, 0.8731], ["O", 0.402, 0.9057, 0.7097], ["O", 0.8811, 0.4597, 0.6792], ["Hf", 0.8086, 0.5337, 0.7319], ["Hf", 0.2705, 0.3954, 0.8405], ["O", 0.9252, 0.1243, 0.789], ["Hf", 0.4281, 0.0702, 0.5747], ["Hf", 0.6739, 0.4829, 0.8862], ["O", 0.7428, 0.6019, 0.5978], ["Hf", 0.2208, 0.3153, 0.5641], ["O", 0.5582, 0.1893, 0.5686], ["O", 0.4864, 0.7807, 0.6332], ["O", 0.1544, 0.5968, 0.7495], ["Hf", 0.2145, 0.6409, 0.5297], ["Hf", 0.3574, 0.3811, 0.6498], ["O", 0.6197, 0.4003, 0.832], ["O", 0.2248, 0.4632, 0.9025], ["O", 0.2371, 0.7511, 0.6667], ["O", 0.1492, 0.5227, 0.8253], ["O", 0.0359, 0.9291, 0.7591], ["O", 0.5647, 0.0848, 0.7288], ["Hf", 0.3591, 0.3112, 0.7482], ["O", 0.9488, 0.7122, 0.6237], ["O", 0.6725, 0.8113, 0.6773], ["O", 0.0526, 0.7697, 0.9322], ["O", 0.0768, 0.9647, 0.5781], ["Er", 0.4822, 0.0135, 0.9247], ["O", 0.3679, 0.3117, 0.8876], ["O", 0.1713, 0.5011, 0.5663], ["Er", 0.5503, 0.5305, 0.792], ["O", 0.5779, 0.8101, 0.8931], ["O", 0.3384, 0.6385, 0.9279], ["Hf", 0.4256, 0.8071, 0.761], ["Hf", 0.7953, 0.7084, 0.6462], ["O", 0.8058, 0.7682, 0.7978], ["O", 0.3204, 0.9231, 0.5865], ["O", 0.376, 0.8884, 0.8788], ["Hf", 0.2092, 0.9708, 0.5393], ["Er", 0.9249, 0.8888, 0.9117], ["Hf", 0.339, 0.8688, 0.6463], ["O", 0.9764, 0.9863, 0.8544], ["O", 0.1692, 0.1416, 0.974], ["O", 0.9928, 0.3321, 0.8166], ["O", 0.8635, 0.2381, 0.5], ["Er", 0.2045, 0.9983, 0.7443], ["O", 0.0102, 0.5531, 0.89], ["O", 0.5794, 0.9614, 0.5623], ["O", 0.8196, 0.1899, 0.5804], ["Hf", 0.9018, 0.3241, 0.553], ["O", 0.8206, 0.9378, 0.7487], ["Hf", 0.1574, 0.6257, 0.9116], ["Hf", 0.5542, 0.3613, 0.5748], ["Hf", 0.7846, 0.1808, 0.9219], ["Hf", 0.5803, 0.0381, 0.7936], ["O", 0.0904, 0.1038, 0.7096], ["Hf", 0.036, 0.1452, 0.8346], ["O", 0.7562, 0.5646, 0.9354], ["O", 0.1978, 0.3242, 0.6349], ["O", 0.3741, 0.6185, 0.5222], ["O", 0.1171, 0.5396, 0.6585], ["O", 0.6469, 0.1141, 0.4929], ["O", 0.1379, 0.6112, 0.4761], ["Hf", 0.4067, 0.4772, 0.9153], ["O", 0.5561, 0.3758, 0.9117], ["O", 0.4757, 0.0152, 0.6363], ["O", 0.4141, 0.6608, 0.7253], ["O", 0.6502, 0.0766, 0.947], ["O", 0.8046, 0.3186, 0.9557], ["O", 0.4828, 0.0957, 0.8538], ["O", 0.2401, 0.7084, 0.8607], ["O", 0.8838, 0.4729, 0.5142], ["Hf", 0.0502, 0.584, 0.6037], ["O", 0.3256, 0.1442, 0.7402], ["O", 0.4167, 0.9709, 0.7913], ["O", 0.4061, 0.3017, 0.8107], ["O", 0.9437, 0.4494, 0.6032], ["O", 0.223, 0.8197, 0.51], ["O", 0.6916, 0.9602, 0.831], ["O", 0.0827, 0.71, 0.5631], ["O", 0.364, 0.5505, 0.6495], ["O", 0.2671, 0.1408, 0.5773], ["O", 0.7646, 0.8317, 0.6027], ["Hf", 0.0672, 0.4402, 0.7743], ["Hf", 0.8194, 0.1537, 0.6458], ["O", 0.5097, 0.3981, 0.7449], ["Hf", 0.0033, 0.378, 0.885], ["O", 0.218, 0.3535, 0.7816], ["O", 0.6369, 0.1972, 0.7936], ["O", 0.3954, 0.5172, 0.8483], ["O", 0.2651, 0.0904, 0.8949], ["O", 0.3826, 0.0294, 0.5157], ["Hf", 0.2419, 0.232, 0.925], ["Er", 0.0994, 0.084, 0.6396], ["O", 0.045, 0.3547, 0.7226], ["O", 0.7371, 0.3946, 0.5722], ["O", 0.798, 0.8341, 0.961], ["O", 0.1308, 0.0806, 0.4954], ["Hf", 0.5254, 0.2693, 0.8566], ["O", 0.2602, 0.0155, 0.6681], ["O", 0.6694, 0.6284, 0.7532], ["Hf", 0.9235, 0.8995, 0.8025], ["Hf", 0.2497, 0.602, 0.6964], ["Hf", 0.0379, 0.3765, 0.6635], ["O", 0.4046, 0.1652, 0.9505], ["O", 0.06, 0.2776, 0.5523], ["O", 0.8059, 0.7767, 0.8788]]}, "definitions": "The barrier for holes is the channel's valence edge less the insulator's, and that for electrons is the insulator's conduction edge less the channel's. By our own rule, the glass's valence edge passes over one filled level for every 20 anions, which in oxides usually puts it 0.2 to 0.7 eV under the highest, and with nitrogen can put it further. Its conduction edge passes over up to as many empty levels that are spread over fewer than ten atoms.", "run_times": ["r²SCAN and HSE06 on the channel's crystal in our DFT code (8 atoms): 28 s on 16 vCPUs (AMD EPYC).", "melt, quench and vibrations of the glass with PET-MAD, 6 runs (87 atoms): 873 to 2,507 s each on 4 vCPUs (AMD EPYC, Intel Xeon).", "r²SCAN relaxation of the glass in our DFT code, 6 runs (87 atoms): 126 to 917 s each on 16 vCPUs (AMD EPYC, Intel Xeon).", "levels of the glass in our DFT code, once with HSE06 and twice with dielectric-dependent PBE0, 6 runs (87 atoms): 383 to 683 s each on 16 vCPUs (Intel Xeon).", "melt and quench of the insulator on the channel with PET-MAD, 10 runs (245 atoms): 851 to 1,421 s each on 16 vCPUs (AMD EPYC).", "r²SCAN relaxation of the stack in our DFT code, 10 runs (245 atoms): 299 to 832 s each on 16 vCPUs (AMD EPYC, Intel Xeon)."]}